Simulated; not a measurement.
{"formula": "Sm2USe5", "space_group": "Pnma", "property": "orbital make-up of the electronic states", "method": {"name": "r²SCAN+rVV10, with Löwdin's projections of the states", "program": "our DFT code", "known_error": "In our tests on 61 crystals, our DFT code and VASP agreed within 0.05 eV on a centre and 1 point on a share nine times in ten, but another choice of orbitals often changes a share by 10 to 60% of itself, and typically moves a centre by 0.1 eV, or by 0.3 for an early metal's d and 0.7 for a metal's p."}, "notes": ["Our DFT code projects the states on free atoms' orbitals, made orthogonal by Löwdin's method, and our own script averages over energy, so counts and shares are approximate.", "A shell's centre is the mean energy of the middle 80% of its filled states, over all its element's atoms, and its marks are the means around their 10% and 90% points. Its count includes its share of the bonds, so a formally empty shell has one too.", "In reality the 5f states of U are much changed by spin–orbit coupling and by correlation, which are left out, so their figures are only a rough guide.", "The shares of the highest filled and the lowest empty state are means over any states that are degenerate with them. Those within 0.3 eV can differ, since a flatter band nearby can outweigh that state.", "The rest of the states lies in shells that aren't named, such as most elements' outer s, or in no orbital, as between the atoms. Most metals' empty p shells aren't projected on, so their neighbours' counts and shares take in part of that weight.", "The d shells of Sm and U are wide enough to take in part of the neighbours' states, so their weight in the filled states can be too high.", "These states are calculated without spin–orbit coupling, which would split Se 4p.", "The remaining notes are on the crystal's structure and ground state.", "Sm is calculated as trivalent, with its 4f electrons held in the core, so their moment and levels are left out. Its PAW file is pslibrary's, regenerated with an added f projector that was set by agreement with VASP.", "Sm's empty 4f level may really lie below the conduction band, and narrow the gap.", "A partly filled 5f shell has several states in r²SCAN, and a calculation can end in one that is up to 0.1 eV per atom above the lowest, with another gap and another ranking of the magnetic orders.", "The ground state's moments on uranium are the spins alone, without the orbital moments that spin–orbit coupling brings. The real moments on uranium, and their order, may be quite different, or they may vanish.", "r²SCAN puts the filled 5f levels of uranium too high and the empty ones too low, so the real gap may be much wider than r²SCAN's.", "r²SCAN+rVV10 can choose the wrong magnetic order, or give one to a crystal that really has none."], "caution": "The crystal's structure or ground state is in some doubt; see the notes after the results.", "structure": {"cell": {"a": 12.286, "b": 8.355, "c": 7.798}, "sites": [["Sm", "8d", 0.1788, 0.0019, 0.0188], ["U", "4c", 0.4893, 0.25, 0.0783], ["Se", "4c", 0.2165, 0.25, 0.2991], ["Se", "4c", 0.3166, 0.25, 0.8258], ["Se", "4c", 0.5, 0.25, 0.4613], ["Se", "8d", 0.0981, 0.0455, 0.6631]], "relaxed_in": "r²SCAN+rVV10", "starting_structure": "a calculated one from the Materials Project"}, "values": {"filled_shells": {"Sm 5d": {"electrons_per_atom": 1.8, "centre_eV": null, "lower_mark_eV": null, "upper_mark_eV": -1.7}, "U 6d": {"electrons_per_atom": 2.4, "centre_eV": null, "lower_mark_eV": null, "upper_mark_eV": -1.8}, "U 5f": {"electrons_per_atom": 2.9, "centre_eV": -0.96, "lower_mark_eV": -2.7, "upper_mark_eV": -0.2}, "Se 4p": {"electrons_per_atom": 4.5, "centre_eV": -3.02, "lower_mark_eV": -4.7, "upper_mark_eV": -1.4}}, "shares_within_0.3_eV_of_the_valence_band_top_percent": {"U 5f": 71, "Se 4p": 22, "Sm 5d": 3, "U 6d": 2, "the rest": 2}, "shares_within_0.3_eV_of_the_conduction_band_bottom_percent": {"U 5f": 79, "Se 4p": 7, "Sm 5d": 6, "U 6d": 4, "the rest": 3}, "shares_of_the_highest_filled_state_percent": {"U 5f": 59, "Se 4p": 34, "U 6d": 3, "Sm 5d": 2, "the rest": 2}, "shares_of_the_lowest_empty_state_percent": {"U 5f": 67, "Sm 5d": 20, "U 6d": 5, "Se 4p": 4, "the rest": 4}}, "ground_state": {"method": "r²SCAN+rVV10", "program": "our DFT code", "energy_above_hull_meV_per_atom": 0, "magnetic_order_without_4f_moments": "antiferromagnetic", "kind_of_order_is_decided_in_this_method": false}, "notes_on_the_results": {"notes": ["Part of Sm 5d lies far down, among the s bands, which pull its lower mark down to −11.1 eV, and can pull its centre too, which comes out at −3.88 eV, so neither is given as a value.", "Part of U 6d lies far down, among the s bands, which pull its lower mark down to −13.0 eV, and can pull its centre too, which comes out at −4.76 eV, so neither is given as a value.", "Energies are from the valence-band top, and states are counted down to −12 eV, or −17 for Sm 5d, U 6d and Se 4p. A shell may have gaps between its marks, so its centre is a mean and needn't be a level. Weight in a distant band can pull a mark far out, and the centre too.", "The remaining notes are on the crystal's structure and ground state.", "The magnetic order is undecided, since the lowest states are too close to rank with confidence.", "The gap depends on the order: in r²SCAN+rVV10 and on the same k-points, another state, with a net moment of 2.0 μB per formula unit, has a gap that is 0.09 eV narrower.", "A further run in VASP shows that spin–orbit coupling may open, close or invert a gap in the ground state."]}, "run_times": {"this_property": ["Our DFT code, r²SCAN+rVV10 single point with density of states (32 atoms, 48 k-points, 245-point k-mesh for the density of states, spin-polarised): 16 min on 16 vCPUs (AMD EPYC)."]}}